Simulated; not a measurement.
{"formula": "BaFe2S3", "space_group": "Pm", "property": "Bader charges", "method": {"name": "r²SCAN, with Bader's analysis of the density", "program": "our DFT code", "known_error": "In our tests on over 100 crystals, our DFT code's and VASP's mean charges of an element differed by 0.01 e in the median, and by about 0.3 e at most, in perchlorates, where our DFT code's match a calculation with all the electrons."}, "notes": ["Sites are numbered by element in the order of the structure's list, and are given only where an element's atoms differ by 0.05 e or more.", "A Bader charge is not an oxidation state: in a salt it's usually smaller, and in an alloy it also counts how the atoms share the space.", "Our own script averages the atoms' charges, and gives any maximum of the density on a bond between two like atoms of a non-metal or metalloid to those atoms.", "The remaining notes are on the crystal's structure and ground state.", "The crystal's structure is within 0.1 Å of space group Amm2.", "r²SCAN can choose the wrong magnetic order, or give one to a crystal that really has none."], "caution": "The crystal's structure or ground state is in some doubt; see the notes after the results.", "values": {"mean_charges_e": {"Ba": 1.56, "Fe": 0.88, "S": -1.11}, "charges_of_unlike_sites_e": {"S1": -1.12, "S2": -1.12, "S3": -1.07, "S4": -1.15, "S5": -1.03, "S6": -1.15}, "mean_basin_volumes_Å3": {"Ba": 27.7, "Fe": 11.6, "S": 27.9}}, "structure": {"cell": {"a": 7.309, "b": 5.24, "c": 7.313, "beta": 105.92}, "sites": [["Ba", "1a", 0, 0, 0], ["Ba", "1b", 0.3865, 0.5, 0.6122], ["Fe", "2c", 0.5439, 0.2397, 0.1594], ["Fe", "2c", 0.8381, 0.2395, 0.4553], ["S", "1a", 0.1015, 0, 0.4759], ["S", "1a", 0.5257, 0, 0.8967], ["S", "1a", 0.5584, 0, 0.4381], ["S", "1b", 0.2881, 0.5, 0.1327], ["S", "1b", 0.8056, 0.5, 0.1939], ["S", "1b", 0.8637, 0.5, 0.7105]], "relaxed_in": "r²SCAN", "starting_structure": "a measured one from the Crystallography Open Database"}, "ground_state": {"method": "r²SCAN", "program": "our DFT code", "energy_above_hull_meV_per_atom": 0, "magnetic_order": "antiferromagnetic"}, "notes_on_the_results": {"notes": ["The remaining notes are on the crystal's structure and ground state.", "The crystal's relaxation began in space group Cmcm with 12 atoms in the primitive cell, and didn't keep that symmetry.", "Without a U, the gap in r²SCAN of a compound with moments on an open d shell can be several times too narrow."]}, "run_times": {"this_property": ["Our DFT code, r²SCAN single point with Bader charges (24 atoms, 90 k-points, spin-polarised): 38 s on 16 vCPUs (AMD EPYC)."]}}